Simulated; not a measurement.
{"formula": "Rh8Al", "space_group": "I4/mmm", "property": "magnetic ground state among collinear orders", "method": {"name": "r²SCAN", "program": "dft", "known_error": "On metals with no moment on V to Ni or in an f shell in our tests, it told rightly whether a magnet has a net moment or is an antiferromagnet in 4 of 7, gave moments to 7 of 18 that have no magnetic order, and made weak magnets' moments several times too large. Its competing phases and elements may have used any of our builds. Put on one zero, their energies agreed within 0.13 meV per atom in nine of ten, but about one magnetic run in fifty ended in another state."}, "notes": ["The moments are spins alone, and a site's is that within a sphere whose radius is about 0.4 of its atom's shortest bond.", "A label such as Rh1 counts that element's sites, in the structure's order."], "caution": "Some of these results are doubtful; see the notes after them.", "values": {"magnetic_order": "ferromagnetic", "kind_of_order_is_decided_in_this_method": false, "net_moment_μB_per_formula_unit": 1.9, "magnetisation_T": 0.18, "site_moments_μB": {"Rh1": 0.29, "Rh2": 0.2}, "spin_polarisation_at_fermi_level_percent": -13, "list_of_orders": [{"order": "parallel spins", "energy_meV_per_magnetic_atom": 0}, {"order": "no moments", "energy_meV_per_magnetic_atom": 2.6}]}, "structure": {"cell": {"a": 8.06, "c": 3.807}, "sites": [["Rh", "8h", 0.3332, 0.3332, 0], ["Rh", "8i", 0.332, 0, 0], ["Al", "2a", 0, 0, 0]], "relaxed_in": "r²SCAN", "starting_structure": "a calculated one from the Open Quantum Materials Database"}, "ground_state": {"method": "r²SCAN", "program": "dft", "energy_above_hull_meV_per_atom": 72}, "notes_on_the_results": {"notes": ["By their coarse meshes of k-points, the list's energies can be several meV off.", "The polarisation is averaged over about 0.1 eV, and is negative since it favours the minority spin.", "The magnetic order is undecided, since the lowest states are too close to rank with confidence. One of them has no moments, and the values are for another. DFT often gives a metal weak moments that the real one lacks, so this one's may not be real.", "This is the lowest state found from 31 collinear starts. The list's distances and energies, per Rh, are from rougher runs with fewer k-points, on the structure relaxed from parallel spins. With the full k-points, and relaxed only where that promised a gain, the best other state lies 3.4 meV per Rh higher."]}}